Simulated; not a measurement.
{"material": "amorphous SiO₂/largely crystalline HfO₂ with an oxide layer of 75% Mo and 25% Gd", "family": "dipole layers between amorphous silica and largely crystalline hafnia", "design": {"dopant": "Mo", "codopant": "Gd", "share": 25}, "added_cations_1e14_per_cm2": {"Gd": 1.81, "Mo": 5.44}, "method": "Learned potentials made this structure. NEP89 quenched the two films, and PET-MAD relaxed them, and then, with every mass set to 25 u, melted the middle of the stack at 5000 K, held it at 3200 K for 4.5 ps, cooled it to 1400 K in 9 ps and then to 100 K, and relaxed it. r²SCAN in VASP at 420 eV (PAW, Γ point, dipole correction) then relaxed it for up to 12 steps, towards 0.12 eV/Å. Atoms tagged 0 stayed where the potentials put them, and those tagged 2 moved as one body. A threshold shift is the vacuum step of a blank, which is the same stack with a layer of HfO₂, less this stack's. The learned potential is poor for open 4f shells, so it melted Y in place of Gd, and only the DFT relaxation tells the two apart. There Gd is trivalent, with its 4f electrons held in the core, so their levels are left out of the gap. Our DFT code has no PAW file of Eu, Gd or Yb with 4f in the core, so VASP calculated these cells. The undoped ones are our DFT code's.", "check_against_measurements": "This method missed its check: for six elements, differences between mean shifts were 0.32 V off, where 0.25 was allowed and predicting no change gives 0.44. That supports a large change's direction, and not its size. The other quantities are unchecked. Measured with Gd alone, in other stacks: about −0.35 V from a cap of unknown dose, though +0.11 V without the gate's silicon overlayer (Caraveo-Frescas et al., Applied Physics Letters, 2012). No measured shift was compared for Mo.", "limits": "There is no silicon channel, gate metal or fixed charge, and the layer was put at the interface by hand. The potentials have no explicit long-range electrostatics. PET-MAD's energies favour large dipoles more than r²SCAN's do, so it probably exaggerates differences between layers. The slab's free faces can set its gap. The melt's height is fixed by an assumed volume for each oxide, which the added thickness mostly repeats.", "note": "This is one small glass. Its step scatters from glass to glass by 0.6 to 1.2 V, depending on the layer, so only the mean of many is a prediction. A state's shares are of its weight inside VASP's PAW spheres, and another division would give other shares.", "zero_of_the_shifts": "The blank only adds HfO₂ to HfO₂, which should shift nothing, yet its vacuum step lies 0.26 ± 0.05 V from that of the stack with no layer, for an unknown cause. So the zero of these shifts is unsure by about that much, and those from the blank were mostly more negative than the measured ones.", "threshold_shift_of_all_cells_V": {"mean": -0.372, "standard_error": 0.076, "cells": 127, "mean_from_the_stack_with_no_layer": -0.111}, "r2SCAN": {"vacuum_step_hafnia_less_silica_eV": -0.468, "slab_gap_eV": 1.289, "highest_filled_state_shares": {"Si": 0.0, "O": 0.94, "Hf": 0.06, "Mo": 0.0, "Gd": 0.0}, "lowest_empty_state_shares": {"Si": 0.0, "O": 0.25, "Hf": 0.01, "Mo": 0.74, "Gd": 0.0}, "threshold_shift_V": -1.554, "largest_force_left_eV_per_angstrom": 0.486, "dopants": {"Gd": {"effective_coordination_number": 5.26, "oxygen_bond_angstrom": 2.308, "share_of_its_oxygens_on_Si": 0.08, "share_of_its_oxygens_on_Hf": 0.58}, "Mo": {"effective_coordination_number": 3.96, "oxygen_bond_angstrom": 1.791, "share_of_its_oxygens_on_Si": 0.12, "share_of_its_oxygens_on_Hf": 0.54}}, "Si_O_Si_bridges": 45, "oxygens_on_one_Si": 6, "O_O_bonds": 0}, "structure_from_the_learned_potentials": {"cell_angstrom": [10.5, 10.5, 31.0], "elements": "Si O Si O Si O Si Si O O O Si O Si O O O Si O O O O Si O Si O O O O Si O O O O O O Si Si Si Si Si O O O O O Si O O O O O O O O O Si O O O Si Si O O O Si O Si O O Si Si O O Hf Hf O O Hf O Hf O O O O Hf Hf O Hf O Hf O O Hf O O O O O Hf O Hf O O O O Hf O O O O Hf O O Hf O O Hf Hf O O Hf O Hf Hf O Hf O O O Hf O O O Hf O O O O O O Hf Hf O O O O O Mo Gd Mo O O O O Mo O O Gd O O Mo Mo O O O Mo O O O O O O", "tags": "01010000111111011111110110011001001011101000011110000010000101001101001012122112212112211222111221112121111122121111221112221212122122122212122211111111111111111111111111111", "positions_angstrom": [[3.743, 9.258, 7.596], [5.329, 2.594, 11.382], [0.996, 9.025, 6.754], [2.981, 1.6, 10.299], [5.669, 6.847, 7.762], [3.729, 0.395, 7.809], [1.188, 6.043, 6.435], [9.689, 3.949, 6.203], [7.116, 10.077, 12.368], [1.791, 8.64, 13.222], [6.599, 5.815, 18.46], [8.712, 1.156, 9.642], [1.57, 7.635, 10.718], [2.918, 4.463, 12.632], [6.398, 7.084, 9.187], [8.216, 6.185, 13.438], [3.439, 10.175, 14.578], [7.963, 4.863, 12.547], [0.174, 4.444, 10.206], [8.948, 10.393, 10.665], [6.904, 3.812, 13.189], [0.58, 2.116, 11.397], [3.985, 4.706, 6.556], [1.767, 3.688, 13.504], [1.772, 1.05, 11.168], [5.349, 4.508, 5.63], [6.988, 3.467, 7.464], [8.753, 2.544, 10.461], [9.639, 6.759, 19.201], [10.188, 5.199, 8.869], [9.614, 4.097, 7.83], [0.151, 6.654, 12.656], [8.946, 6.193, 9.153], [3.477, 3.138, 6.794], [2.68, 6.088, 12.613], [4.702, 2.614, 8.876], [5.512, 3.03, 12.945], [9.5, 7.191, 13.675], [4.069, 2.784, 10.372], [4.295, 1.884, 7.492], [10.007, 3.295, 11.139], [2.595, 9.152, 6.446], [4.532, 5.652, 7.806], [8.241, 4.316, 5.498], [0.747, 9.041, 8.365], [3.193, 4.017, 11.046], [1.591, 7.264, 12.305], [8.015, 7.975, 10.884], [9.963, 7.09, 15.187], [8.18, 1.117, 6.46], [0.695, 7.567, 6.087], [9.844, 1.242, 8.469], [0.072, 10.287, 6.266], [0.232, 5.026, 5.617], [1.357, 10.163, 10.501], [2.716, 5.594, 6.031], [6.854, 4.629, 6.312], [5.634, 1.477, 6.679], [7.288, 1.22, 8.87], [5.481, 1.541, 13.696], [9.772, 1.103, 6.818], [8.402, 9.273, 11.726], [5.046, 8.304, 7.259], [3.22, 8.6, 8.989], [7.409, 5.393, 11.096], [7.683, 6.63, 10.068], [6.85, 6.189, 6.822], [1.738, 8.842, 9.648], [0.929, 5.877, 8.046], [10.278, 2.436, 6.019], [1.986, 10.154, 13.777], [7.044, 1.832, 7.374], [8.047, 1.751, 20.375], [3.145, 3.22, 23.489], [6.088, 1.795, 20.32], [1.896, 6.712, 25.076], [6.0, 4.967, 25.5], [3.233, 10.395, 17.213], [2.188, 9.988, 21.722], [0.75, 4.963, 25.502], [1.897, 3.215, 25.076], [1.951, 1.391, 21.766], [8.395, 3.214, 23.49], [1.001, 3.334, 20.3], [6.479, 2.891, 18.356], [9.808, 8.463, 23.972], [7.147, 3.215, 25.076], [4.593, 1.649, 21.721], [2.977, 2.992, 21.179], [0.752, 8.463, 25.496], [4.559, 8.467, 23.971], [5.674, 10.216, 23.686], [6.279, 8.66, 18.577], [2.685, 6.536, 18.141], [3.466, 4.897, 21.781], [0.752, 1.465, 25.499], [8.394, 6.718, 23.489], [0.544, 9.977, 20.16], [0.947, 0.471, 14.707], [1.121, 2.474, 15.007], [3.193, 4.968, 25.448], [5.022, 9.309, 19.998], [0.422, 6.711, 23.686], [9.798, 1.376, 21.909], [8.398, 8.366, 16.86], [1.403, 8.42, 17.931], [8.605, 10.308, 21.291], [4.206, 5.253, 17.638], [0.424, 3.215, 23.685], [3.143, 10.214, 23.488], [6.584, 10.191, 21.022], [9.809, 4.963, 23.973], [4.151, 8.702, 21.799], [5.634, 6.365, 21.044], [8.303, 2.771, 17.418], [10.192, 2.966, 16.279], [8.444, 1.468, 25.447], [1.895, 10.213, 25.073], [10.439, 6.833, 20.928], [8.021, 0.781, 17.073], [3.022, 10.106, 19.821], [9.809, 1.466, 23.972], [6.001, 1.465, 25.501], [7.145, 6.716, 25.075], [9.576, 3.196, 20.953], [3.194, 8.465, 25.446], [3.245, 6.806, 21.301], [3.193, 1.467, 25.441], [0.84, 0.967, 17.955], [8.441, 4.966, 25.444], [4.559, 4.966, 23.972], [10.02, 5.051, 21.795], [8.444, 8.466, 25.448], [8.393, 10.217, 23.49], [1.15, 3.244, 18.196], [5.673, 3.216, 23.687], [3.144, 6.716, 23.489], [6.002, 8.468, 25.498], [9.573, 3.322, 18.811], [0.42, 10.214, 23.686], [5.201, 0.63, 19.012], [4.561, 1.465, 23.97], [7.147, 10.215, 25.077], [5.673, 6.717, 23.684], [3.017, 2.756, 19.039], [3.756, 7.812, 16.578], [1.181, 5.2, 17.548], [3.9, 7.575, 19.43], [6.292, 5.085, 20.074], [4.36, 2.098, 17.483], [5.49, 10.214, 13.154], [7.866, 4.616, 16.657], [5.777, 10.143, 16.578], [4.318, 4.034, 13.369], [5.514, 8.933, 14.363], [7.636, 9.6, 17.778], [1.825, 6.173, 19.945], [7.776, 4.46, 20.742], [9.524, 6.225, 17.12], [2.393, 2.666, 16.442], [1.582, 8.011, 21.634], [4.249, 9.412, 16.103], [1.522, 10.031, 18.697], [4.454, 9.746, 11.92], [8.631, 9.745, 19.22], [5.145, 3.719, 20.342], [5.871, 4.999, 16.72], [5.84, 6.192, 15.547], [5.416, 3.462, 15.96], [9.469, 8.502, 21.765], [2.33, 0.743, 12.641], [9.185, 8.726, 13.044], [9.37, 4.02, 12.44]]}, "structure_after_r2SCAN": {"cell_angstrom": [10.5, 10.5, 31.0], "elements": "Si O Si O Si O Si Si O O O Si O Si O O O Si O O O O Si O Si O O O O Si O O O O O O Si Si Si Si Si O O O O O Si O O O O O O O O O Si O O O Si Si O O O Si O Si O O Si Si O O Hf Hf O O Hf O Hf O O O O Hf Hf O Hf O Hf O O Hf O O O O O Hf O Hf O O O O Hf O O O O Hf O O Hf O O Hf Hf O O Hf O Hf Hf O Hf O O O Hf O O O Hf O O O O O O Hf Hf O O O O O Mo Gd Mo O O O O Mo O O Gd O O Mo Mo O O O Mo O O O O O O", "tags": "01010000111111011111110110011001001011101000011110000010000101001101001012122112212112211222111221112121111122121111221112221212122122122212122211111111111111111111111111111", "positions_angstrom": [[3.743, 9.258, 7.596], [5.356, 2.629, 11.373], [0.996, 9.025, 6.754], [2.952, 1.736, 10.311], [5.669, 6.847, 7.762], [3.729, 0.395, 7.809], [1.188, 6.043, 6.435], [9.689, 3.949, 6.203], [7.14, 10.178, 12.28], [1.934, 8.727, 13.269], [7.302, 6.109, 18.292], [8.717, 1.182, 9.642], [1.587, 7.72, 10.759], [3.018, 4.578, 12.59], [6.398, 7.084, 9.187], [8.278, 6.267, 13.399], [3.766, 10.303, 14.383], [8.021, 4.937, 12.536], [0.203, 4.44, 10.187], [9.001, 10.423, 10.644], [6.986, 3.86, 13.161], [0.56, 2.129, 11.423], [3.985, 4.706, 6.556], [1.887, 3.758, 13.431], [1.779, 1.111, 11.171], [5.349, 4.508, 5.63], [6.988, 3.467, 7.464], [8.757, 2.574, 10.459], [10.122, 7.188, 19.209], [10.188, 5.199, 8.869], [9.614, 4.097, 7.83], [0.243, 6.752, 12.706], [8.946, 6.193, 9.153], [3.477, 3.138, 6.794], [2.78, 6.197, 12.609], [4.702, 2.614, 8.876], [5.585, 3.119, 12.919], [9.545, 7.27, 13.68], [4.098, 2.858, 10.365], [4.295, 1.884, 7.492], [10.018, 3.32, 11.14], [2.595, 9.152, 6.446], [4.532, 5.652, 7.806], [8.241, 4.316, 5.498], [0.747, 9.041, 8.365], [3.298, 4.151, 11.003], [1.676, 7.368, 12.348], [8.027, 8.024, 10.859], [9.988, 7.173, 15.19], [8.18, 1.117, 6.46], [0.695, 7.567, 6.087], [9.844, 1.242, 8.469], [0.072, 10.287, 6.266], [0.232, 5.026, 5.617], [1.408, 10.234, 10.463], [2.716, 5.594, 6.031], [6.854, 4.629, 6.312], [5.634, 1.477, 6.679], [7.288, 1.22, 8.87], [5.56, 1.635, 13.681], [9.772, 1.103, 6.818], [8.424, 9.321, 11.7], [5.046, 8.304, 7.259], [3.22, 8.6, 8.989], [7.418, 5.442, 11.1], [7.693, 6.665, 10.065], [6.85, 6.189, 6.822], [1.746, 8.881, 9.652], [0.929, 5.877, 8.046], [10.278, 2.436, 6.019], [2.202, 10.237, 13.824], [7.044, 1.832, 7.374], [8.437, 2.334, 20.328], [3.649, 3.7, 23.363], [6.513, 2.168, 20.121], [2.401, 7.192, 24.95], [6.504, 5.446, 25.373], [3.783, 10.585, 16.963], [2.735, 10.438, 21.585], [1.254, 5.443, 25.376], [2.401, 3.694, 24.95], [2.438, 1.832, 21.646], [8.899, 3.693, 23.364], [1.46, 3.753, 20.196], [6.822, 3.096, 18.151], [10.312, 8.942, 23.845], [7.651, 3.694, 24.95], [5.056, 2.15, 21.548], [3.421, 3.435, 21.099], [1.256, 8.943, 25.37], [5.063, 8.946, 23.845], [6.178, 10.696, 23.56], [7.055, 8.875, 18.754], [3.099, 6.856, 18.103], [4.08, 5.35, 21.628], [1.256, 1.944, 25.372], [8.898, 7.197, 23.363], [1.087, 10.345, 20.062], [1.276, 0.539, 14.868], [1.422, 2.569, 15.012], [3.697, 5.448, 25.322], [5.589, 9.614, 19.884], [0.927, 7.191, 23.56], [10.274, 1.858, 21.772], [9.15, 8.746, 16.961], [1.887, 8.724, 17.853], [9.074, 10.803, 21.217], [4.728, 5.632, 17.699], [0.929, 3.694, 23.559], [3.647, 10.694, 23.362], [7.07, 10.666, 20.914], [10.314, 5.442, 23.846], [4.651, 9.17, 21.675], [6.142, 7.022, 20.843], [8.706, 2.998, 17.374], [10.519, 3.14, 16.223], [8.948, 1.948, 25.321], [2.4, 10.693, 24.947], [10.949, 7.312, 20.907], [8.295, 1.051, 16.88], [3.557, 10.516, 19.66], [10.314, 1.945, 23.846], [6.505, 1.944, 25.375], [7.649, 7.195, 24.948], [10.033, 3.692, 20.87], [3.698, 8.944, 25.32], [3.761, 7.252, 21.201], [3.697, 1.946, 25.315], [1.378, 1.311, 17.86], [8.945, 5.446, 25.318], [5.063, 5.446, 23.846], [10.584, 5.499, 21.721], [8.948, 8.945, 25.322], [8.897, 10.696, 23.364], [1.591, 3.572, 18.145], [6.177, 3.695, 23.561], [3.648, 7.195, 23.363], [6.506, 8.947, 25.372], [9.993, 3.76, 18.71], [0.925, 10.693, 23.56], [5.748, 0.842, 18.814], [5.065, 1.944, 23.844], [7.651, 10.695, 24.951], [6.177, 7.196, 23.558], [3.52, 3.135, 18.966], [3.972, 7.891, 16.376], [1.63, 5.498, 17.524], [4.342, 7.997, 19.28], [6.881, 5.665, 20.003], [4.726, 2.315, 17.333], [5.486, 10.347, 13.017], [8.209, 4.708, 16.485], [6.288, 9.735, 16.509], [4.418, 4.152, 13.327], [5.667, 8.968, 14.147], [8.196, 9.914, 17.767], [2.295, 6.59, 19.931], [8.365, 5.122, 20.723], [9.795, 6.398, 17.214], [2.744, 2.971, 16.343], [2.116, 8.487, 21.548], [4.675, 9.413, 15.919], [2.047, 10.349, 18.594], [4.5, 9.93, 11.718], [9.198, 10.408, 19.147], [5.854, 4.233, 20.2], [6.266, 5.241, 16.666], [6.264, 6.488, 15.539], [5.65, 3.793, 15.85], [9.962, 9.01, 21.665], [2.35, 0.819, 12.637], [9.204, 8.789, 13.019], [9.42, 4.098, 12.418]]}, "run_times": ["melt and quench of 2 cells with the learned potential PET-MAD, 64 runs (173 atoms): 2,677 to 6,083 s each on 4 vCPUs (AMD EPYC, Intel Xeon).", "r²SCAN relaxation in VASP, 128 runs (173 atoms): 1,698 to 10,120 s each on 16 vCPUs (AMD EPYC, Intel Xeon).", "HSE06 single point in VASP, 4 runs (173 atoms): 1,449 to 2,208 s each on 16 vCPUs (AMD EPYC, Intel Xeon)."]}